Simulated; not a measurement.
{"formula": "PtCrSbO6", "space_group": "P4_2nm", "property": "altermagnetism and spin splitting", "method": {"name": "r²SCAN+U (U = 1 eV on Cr)", "program": "dft", "known_error": "Its classing of a given order agreed with a second analysis for all 137 antiferromagnets in our tests, so it is as sure as the calculated order and structure."}, "notes": ["The values leave out spin–orbit coupling.", "The remaining notes are on the crystal's structure and ground state.", "In our tests on oxides, the gap in r²SCAN with a U missed measured ones by 0.5 eV on average, and was about as often too wide as too narrow.", "r²SCAN+U can choose the wrong magnetic order, or give one to a crystal that really has none."], "structure": {"cell": {"a": 4.579, "c": 9.303}, "sites": [["Pt", "2a", 0, 0, 0], ["Cr", "2a", 0, 0, 0.3335], ["Sb", "2a", 0, 0, 0.6657], ["O", "4c", 0.1924, 0.1924, 0.1694], ["O", "4c", 0.1917, 0.1917, 0.4995], ["O", "4c", 0.194, 0.194, 0.8314]], "relaxed_in": "r²SCAN+U (U = 1 eV on Cr)", "starting_structure": "a calculated one from the Alexandria database"}, "values": {"is_altermagnet": false, "largest_spin_moment_within_a_sphere_μB": 2.41, "best_other_order_less_best_altermagnet_meV_per_magnetic_atom": -2.6}, "ground_state": {"method": "r²SCAN+U", "program": "dft", "energy_above_hull_meV_per_atom": 0, "magnetic_order": "antiferromagnetic"}, "notes_on_the_results": {"notes": ["In the calculated order, spins are opposed in all of the Cr–Cr pairs at 4.58 Å and in half at 5.67 Å. The real crystal's pattern can be another.", "It isn't an altermagnet, since a translation takes one spin's atoms to the other's, which makes the two spins' bands the same at every k-point. Of the orders that were searched, the best altermagnet lies 2.6 meV per Cr higher. That compares the best order of each sort on the structure and k-points of the search's rougher runs, and so leaves out what each gains by relaxing."]}}